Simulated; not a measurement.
{"formula": "Sr6Au3P", "space_group": "P2_1/c", "property": "plasma frequency and Fermi velocity", "method": {"name": "r²SCAN", "program": "The DFT code and BoltzTraP2 26.3.1", "known_error": "In our tests on 28 metals, its plasma frequencies missed the measured ones by 13% in the median and were mostly too high, most of all in the magnets Fe and FeSn, at 1.7 and 2.6 times the measured."}, "notes": ["BoltzTraP2 interpolated the bands from 4612 irreducible k-points. The sums over the Fermi surface are at 300 K, without spin–orbit coupling. The plasma frequency is Drude's, unscreened. All electrons are taken to have one mean free path λ, which isn't calculated. Correlations that make electrons heavier are left out."], "structure": {"cell": {"a": 7.603, "b": 8.293, "c": 13.391, "beta": 122.93}, "sites": [["Sr", "4e", 0.112, 0.1763, 0.4328], ["Sr", "4e", 0.2573, 0.6885, 0.4242], ["Sr", "4e", 0.4085, 0.0511, 0.2553], ["Au", "2a", 0, 0, 0], ["Au", "4e", 0.1879, 0.1065, 0.7357], ["P", "2d", 0.5, 0, 0.5]], "relaxed_in": "r²SCAN", "starting_structure": "a calculated one from the Alexandria database"}, "values": {"plasma_frequency_eV": 1.12, "rms_fermi_velocity_1e5_m_per_s": 1.8, "resistivity_times_mean_free_path_1e-16_ohm_m2": 78.1, "lowest_plasma_frequency_eV": 1.02, "highest_plasma_frequency_eV": 1.19, "resistivity_times_mean_free_path_along_best_axis_1e-16_ohm_m2": 71.6, "resistivity_times_mean_free_path_along_worst_axis_1e-16_ohm_m2": 94.5}, "ground_state": {"method": "r²SCAN", "program": "dft", "energy_above_hull_meV_per_atom": 76, "magnetic_order": "none"}, "notes_on_the_results": {"notes": ["The plasma frequency is 1.19 eV along b, 1.15 along c and 1.02 normal to the bc plane, with a root mean square of 1.12. On their own k-mesh, these sums have 0.53 states per eV and atom at the Fermi level.", "The resistivity times λ is 71.6 × 10⁻¹⁶ Ω m² along b, 72.1 at 7° from c and 94.5 at 7° from the normal to the bc plane, with a harmonic mean of 78.1."]}, "run_times": {"this_property": ["r²SCAN single point with band energies, 18 runs (20 atoms, 72 k-points): from 20 s (bands at 93 k-points) to 3.5 min (bands at 769 k-points) on 16 vCPUs, summing to 32 min.", "BoltzTraP2, band interpolation and Boltzmann transport, 5 runs (20 atoms, 9 bands): from 2 s (39 irreducible k-points) to 12 s (1,662 irreducible k-points) on 4 vCPUs (Intel Xeon), summing to 23 s.", "BoltzTraP2, band interpolation and Boltzmann transport (20 atoms, 9 bands, 4,612 irreducible k-points): 46 s on 32 vCPUs (AMD EPYC).", "Together these used 9.0 vCPU-hours."]}}